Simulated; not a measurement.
{"series": "Capture at the levels of Cu_Hf in monoclinic HfO₂", "what_changes": "the charge", "about": "These values are gathered from the members' own records, and the series may have further members that aren't given here. A pair of members is compared in the methods that have both. The methods disagree on it if two put it in opposite orders, each by more than any stated margin, and it's otherwise too close to tell if one is within that margin. Signs are counted likewise. A percentage is null where the mean size is within the margin. Agreement between methods doesn't show that they're right.", "quantities": [{"quantity": "the level above the valence band, in eV", "methods_and_checks": ["DFT, in supercells of 120 to 224 sites, with the screened hybrid HSE06, r²SCAN with 1/ε∞ of exact exchange (DD-r²SCAN), the middle-range hybrid HISS and plain r²SCAN. Each has its own band edges and its own curves, along the line between the two charges' minima. A small v is a vacancy. HSE06's levels passed their lab check, missing 55 measured ones, mostly in Si, Ge and GaN, by 0.13 eV on average (10% of the gap), while HISS's and r²SCAN's failed it. HSE06's differences within a host missed by 0.14 eV, nearly their own mean size, its only three in oxides were about 0.4 eV too shallow, and no gate oxide or silicon nitride was checked."], "members": [{"member": "(+1/0)", "note": "Its own record has further notes. The search for starts, in HSE06 or r²SCAN, met a state well under its own lowest Cu_Hf(+1), at this charge or another, in which the host had rearranged further or another defect had formed. That state wasn't taken as a start. The search for starts, in HSE06 or r²SCAN, met a state well under its own lowest Cu_Hf(0), at this charge or another, in which the host had rearranged further or another defect had formed. That state wasn't taken as a start.", "HSE06": 0.35, "DD-r²SCAN": 0.84, "HISS": 0.87}, {"member": "(-2/-3)", "HSE06": 4.36, "DD-r²SCAN": 5.0, "HISS": 4.97, "r²SCAN": 3.5}], "agreement": {"margin": 0.03, "all methods": {"on_each_member's_sign": {"disagree": 0}, "on_each_pair's_order": {"disagree": 0}}, "DD-r²SCAN against HSE06": {"on_each_member's_sign": {"disagree": 0}, "on_each_pair's_order": {"disagree": 0}, "mean_difference": 0.565, "mean_absolute_difference_as_percent_of_the_mean_size": 24.0, "mean_absolute_difference_in_changes_between_members_as_percent_of_their_mean_size": 3.7}, "HISS against HSE06": {"on_each_member's_sign": {"disagree": 0}, "on_each_pair's_order": {"disagree": 0}, "mean_difference": 0.565, "mean_absolute_difference_as_percent_of_the_mean_size": 24.0, "mean_absolute_difference_in_changes_between_members_as_percent_of_their_mean_size": 2.2}}}, {"quantity": "the mean of the two charges' relaxation energies, in eV", "methods_and_checks": ["DFT, in supercells of 120 to 224 sites, with the screened hybrid HSE06, r²SCAN with 1/ε∞ of exact exchange (DD-r²SCAN), the middle-range hybrid HISS and plain r²SCAN. Each has its own band edges and its own curves, along the line between the two charges' minima. A small v is a vacancy. These missed their lab check: 20 in HSE06, mostly in GaN, were too large by 0.17 eV on average (53% of their mean), as an offset and not a factor, though changes within a host were good to 28%."], "members": [{"member": "(+1/0)", "note": "Its own record has further notes. HSE06's and DD-r²SCAN's rest on an extended curve.", "HSE06": 0.95, "DD-r²SCAN": 1.08, "HISS": 1.18}, {"member": "(-2/-3)", "HSE06": 1.1, "DD-r²SCAN": 1.12, "HISS": 1.2, "r²SCAN": 0.99}], "agreement": {"margin": 0.03, "all methods": {"on_each_member's_sign": {"disagree": 0}, "on_each_pair's_order": {"agree": 0, "disagree": 0}}, "DD-r²SCAN against HSE06": {"on_each_member's_sign": {"disagree": 0}, "on_each_pair's_order": {"disagree": 0}, "mean_difference": 0.075, "mean_absolute_difference_as_percent_of_the_mean_size": 7.3, "mean_absolute_difference_in_changes_between_members_as_percent_of_their_mean_size": 73.3}, "HISS against HSE06": {"on_each_member's_sign": {"disagree": 0}, "on_each_pair's_order": {"agree": 0, "disagree": 0}, "mean_difference": 0.165, "mean_absolute_difference_as_percent_of_the_mean_size": 16.1, "mean_absolute_difference_in_changes_between_members_as_percent_of_their_mean_size": 86.7}}}, {"quantity": "the classical barrier to capturing a hole, in eV, where the level is in the gap and the curves give one under 2.5", "methods_and_checks": ["DFT, in supercells of 120 to 224 sites, with the screened hybrid HSE06, r²SCAN with 1/ε∞ of exact exchange (DD-r²SCAN), the middle-range hybrid HISS and plain r²SCAN. Each has its own band edges and its own curves, along the line between the two charges' minima. A small v is a vacancy. These missed their lab check: half of 16 in HSE06 were 0.12 to 2.3 eV where the measured activation energy is under 0.09, so a high one doesn't show that the real capture is slow."], "members": [{"member": "(+1/0)", "note": "Its own record has further notes. DD-r²SCAN's rests on an extended curve.", "DD-r²SCAN": 0.01, "HISS": 0.02}, {"member": "(-2/-3)", "note": "HSE06's is over 2.5. r²SCAN's rests on an extended curve."}]}]}